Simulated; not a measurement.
{"formula": "CuFe2S3", "space_group": "Pnma", "property": "relaxed structure and ground state", "method": {"name": "rev-vdW-DF2", "program": "VASP 6.6.1", "in_general": "The crystal is relaxed with density functional theory in VASP, a plane-wave PAW code, using rev-vdW-DF2, a nonlocal van der Waals functional, with spin. DFT starts from a learned potential's guess (PET-MAD or PET-OMat) where that lies near the starting structure, and from the starting structure too where the guess goes far. A few collinear magnetic orders are tried wherever a moment survives, and the relaxation keeps the starting symmetry unless such an order lowers it. All this is at 0 K, for perfectly ordered crystals, without zero-point energy, spin–orbit coupling or a Hubbard U. VASP gives the energies, forces and stresses, and our own optimiser moves the atoms and the cell, with the stress corrected for the finite cutoff.", "caveats": ["This functional's exchange is a GGA's, which makes a magnetic insulator's gap far too narrow, or closes it. In our test rev-vdW-DF2 gave NiCl₂ 1.0 eV, where HSE06 gave 4.2."]}, "notes": ["This functional's exchange is a GGA's, which makes a magnetic insulator's gap far too narrow, or closes it. In our test rev-vdW-DF2 gave NiCl₂ 1.0 eV, where HSE06 gave 4.2."], "caution": "Some of these results are doubtful; see the notes after them.", "structure": {"cell": {"a": 6.203, "b": 10.85, "c": 6.276}, "sites": [["Cu", "4c", 0.1165, 0.25, 0.0753], ["Fe", "8d", 0.1286, 0.0854, 0.5809], ["S", "4c", 0.251, 0.25, 0.4123], ["S", "8d", 0.2327, 0.583, 0.4033]], "relaxed_in": "rev-vdW-DF2", "starting_structure": "a measured one from the Crystallography Open Database", "before_relaxation": {"space_group": "Pnma", "cell": {"a": 6.22, "b": 11.1, "c": 6.46}, "sites": [["Cu", "4c", 0.1227, 0.25, 0.0836], ["Fe", "8d", 0.1366, 0.0871, 0.5852], ["S", "4c", 0.2577, 0.25, 0.4143], ["S", "8d", 0.233, 0.5846, 0.4116]]}}, "values": {"volume_Å3_per_atom": 17.6, "density_g_per_cm3": 4.27, "formation_energy_eV_per_atom": -0.415, "band_gap_eV": 0.15, "least_direct_gap_eV": 0.2, "magnetic_order": "antiferromagnetic", "net_spin_moment_μB_per_formula_unit": 0.0, "largest_atomic_spin_moment_μB": 2.6}, "measured": ["Measured at an unlisted temperature: a = 6.220 Å, b = 11.100 Å and c = 6.460 Å (McCammon et al., American Mineralogist 77, 937, 1992; COD 9001495). The relaxed volume is 5.3% smaller. In the measured cell, the relaxed fractional coordinates put every atom within 0.07 Å of its measured place. One Fe atom's nearest Fe in the measured crystal lies at 2.80 Å, and in the relaxed one those two lie 2.65 Å apart. Either the calculation or the measurement may be at fault, since published coordinates are often much less sure than the cell."], "notes_on_the_results": {"notes": ["Relaxed CuFe₂S₃: space group Pnma, 24 atoms in the primitive cell, 17.60 Å³ per atom, 4.27 g/cm³", "Neighbours: Cu has 4 S (2 at 2.27 and 2 at 2.31 Å) [CuS₄ tetrahedron, angles 104 to 115°]. Fe has 4 S (1 at 2.20, 1 at 2.21 and 2 at 2.24 Å) and 1 Fe at 2.65 Å [FeS₄ tetrahedron]. S1 has 2 Fe at 2.21 Å and 2 Cu at 2.27 Å. S2 has 3 Fe (1 at 2.20 and 2 at 2.24 Å) and 1 Cu at 2.31 Å. The shortest Cu–Fe distance is 3.58 Å and Cu–Cu 3.80 Å.", "Formation energy: −0.415 eV per atom, from fcc Cu (space group Fm-3m), ferromagnetic bcc Fe (space group Im-3m) and orthorhombic S₈ (space group Fddd).", "Magnetism: antiferromagnetic, with no net moment. Spins are parallel out to 2.65 Å, and opposed in all of the Fe–Fe pairs at 3.57 Å and in all at 3.76 Å. The moments within atomic spheres, whose radii are about 0.4 of each atom's shortest bond and so grow with it, are Fe ±2.60 μB.", "This is the lowest state found from 42 collinear starts. On one structure close to the final one, rougher runs with fewer k-points give the states these energies in meV per Fe, by the share of Fe–Fe pairs that are opposed: this order (none at 2.65 Å, all at 3.57 Å and all at 3.76 Å), −374; half at 2.65 Å, all at 3.57 Å and all at 3.76 Å, −301; none at 2.65 Å, none at 3.57 Å and all at 3.76 Å, −263; all at 2.65 Å, all at 3.57 Å and half at 3.76 Å, −249; parallel (1.4 μB on Fe), 0. With each relaxed and with the full k-points, this state lies 126 meV per Fe below the state without moments. The list leaves out further states, from −232 up.", "This order's structure is far from that of the state with which it's compared, and no relaxation from it ended with parallel spins, so their difference isn't counted as a coupling.", "Band gap (rev-vdW-DF2): 0.15 eV, indirect, from the zone-boundary point k = (0, 0.5, 0.5) to a point near k = (0.38, 0.08, 0.13). The least direct gap is 0.20 eV, at the zone-boundary point k = (0, 0.5, 0.5). Here k is in the reciprocal axes of the conventional cell."]}, "run_times": {"this_calculation": ["VASP, rev-vdW-DF2 single point, 49 runs: from 2.0 min (24 atoms, 72 k-points, light settings) to 2.0 h (24 atoms, 72 k-points, spin-polarised, light settings) on 32 vCPUs, summing to 20 h.", "The learned potential PET-OMat, finite-difference Hessian to precondition DFT's relaxation, 12 runs (24 atoms): 7 to 20 s each on 4 vCPUs (AMD EPYC), summing to 2.5 min.", "VASP, rev-vdW-DF2 relaxation, 12 runs (24 atoms): from 14 min (24 k-points, spin-polarised, 3 steps) to 1.9 h (75 k-points, spin-polarised, 16 steps) on 32 vCPUs, summing to 13 h.", "VASP, rev-vdW-DF2 single point with band energies (24 atoms, 75 k-points, bands at 211 k-points, spin-polarised): 55 min on 32 vCPUs (AMD EPYC).", "Together these used 1075 vCPU-hours."]}}